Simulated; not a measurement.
{"material": "amorphous SiO₂/largely crystalline HfO₂ with an oxide layer of 50% Ba and 50% Mg", "family": "dipole layers between amorphous silica and largely crystalline hafnia", "design": {"dopant": "Ba", "codopant": "Mg", "share": 50}, "added_cations_1e14_per_cm2": {"Ba": 3.63, "Mg": 3.63}, "method": "Learned potentials made this structure. NEP89 quenched the two films, and PET-MAD relaxed them, and then, with every mass set to 25 u, melted the middle of the stack at 5000 K, held it at 3200 K for 4.5 ps, cooled it to 1400 K in 9 ps and then to 100 K, and relaxed it. r²SCAN at 500 eV (PAW, Γ point, dipole correction) then relaxed it for up to 12 steps, towards 0.12 eV/Å. Atoms tagged 0 stayed where the potentials put them, and those tagged 2 moved as one body. The undoped stacks' and crystalline oxides' values were calculated beforehand in the DFT code, with the same PAW files. A threshold shift is the vacuum step of a blank, which is the same stack with a layer of HfO₂, less this stack's.", "check_against_measurements": "This method missed its check: for six elements, differences between mean shifts were 0.32 V off, where 0.25 was allowed and predicting no change gives 0.44. That supports a large change's direction, and not its size. The other quantities are unchecked. No measured shift was compared for Ba.", "limits": "There is no silicon channel, gate metal or fixed charge, and the layer was put at the interface by hand. The potentials have no explicit long-range electrostatics. PET-MAD's energies favour large dipoles more than r²SCAN's do, so it probably exaggerates differences between layers. The slab's free faces can set its gap. The melt's height is fixed by an assumed volume for each oxide, which the added thickness mostly repeats.", "note": "This is one small glass. Its step scatters from glass to glass by 0.6 to 1.2 V, depending on the layer, so only the mean of many is a prediction. A state's shares are as the DFT code divides it among the atoms, and another division would give other shares.", "zero_of_the_shifts": "The blank only adds HfO₂ to HfO₂, which should shift nothing, yet its vacuum step lies 0.26 ± 0.05 V from that of the stack with no layer, for an unknown cause. So the zero of these shifts is unsure by about that much, and those from the blank were mostly more negative than the measured ones.", "threshold_shift_of_all_cells_V": {"mean": -0.983, "standard_error": 0.074, "cells": 128, "mean_from_the_stack_with_no_layer": -0.718}, "r2SCAN": {"vacuum_step_hafnia_less_silica_eV": 0.134, "slab_gap_eV": 3.318, "highest_filled_state_shares": {"Si": 0.0, "O": 0.93, "Hf": 0.06, "Ba": 0.01, "Mg": 0.0}, "lowest_empty_state_shares": {"Si": 0.23, "O": 0.62, "Hf": 0.03, "Ba": 0.11, "Mg": 0.02}, "threshold_shift_V": -2.155, "largest_force_left_eV_per_angstrom": 0.097, "dopants": {"Ba": {"effective_coordination_number": 5.26, "oxygen_bond_angstrom": 2.735, "share_of_its_oxygens_on_Si": 0.86, "share_of_its_oxygens_on_Hf": 0.29}, "Mg": {"effective_coordination_number": 4.62, "oxygen_bond_angstrom": 2.06, "share_of_its_oxygens_on_Si": 0.42, "share_of_its_oxygens_on_Hf": 0.68}}, "Si_O_Si_bridges": 40, "oxygens_on_one_Si": 15, "O_O_bonds": 0}, "structure_from_the_learned_potentials": {"cell_angstrom": [10.5, 10.5, 29.0], "elements": "Si O O Si O O Si O O O O O O O O O O O Si Si O Si O O O O Si Si O O Si O O Si Si O Si O Si Si O O O O Si Si O O O O O O O Si Si O O O Si Si Si O O Si O O O Si O O O Si O Hf Hf O Hf O O O Hf O O Hf O O O O O O Hf Hf Hf O O O O Hf O Hf Hf O O Hf Hf O O Hf O Hf Hf O Hf O Hf O Hf O O O O O Hf O O Hf O O O Hf O O O O O O O O O O O Hf O Hf Ba O O O Mg Mg Mg Ba Ba O O Ba Mg O O O", "tags": "1101100101110010011011110110010001000101000001111001001000110110100010101112221221122122211212112222111212211222211211112211221211212112212211121111111111111111", "positions_angstrom": [[5.477, 9.905, 13.834], [3.838, 6.46, 10.018], [6.627, 9.704, 5.531], [0.036, 0.994, 11.279], [0.192, 9.089, 14.562], [6.718, 4.893, 7.725], [4.509, 2.993, 8.438], [5.855, 2.966, 9.347], [7.6, 8.615, 7.822], [3.404, 0.425, 16.204], [6.356, 6.717, 11.956], [9.179, 0.495, 12.066], [5.556, 5.339, 5.387], [1.045, 4.351, 6.048], [3.951, 10.058, 10.071], [8.348, 3.036, 8.388], [1.243, 9.675, 5.662], [7.525, 4.809, 10.194], [8.808, 5.765, 10.428], [0.204, 8.68, 6.438], [3.986, 7.823, 12.039], [7.55, 0.228, 11.74], [5.444, 8.643, 14.88], [8.54, 7.268, 9.838], [4.457, 6.346, 7.507], [6.744, 1.608, 11.824], [5.051, 7.254, 11.002], [7.862, 9.688, 6.607], [9.864, 2.401, 6.351], [1.855, 3.992, 10.867], [4.021, 10.445, 8.547], [7.293, 3.114, 5.94], [2.915, 6.08, 5.414], [0.596, 3.648, 9.95], [3.371, 5.82, 8.57], [4.822, 3.277, 6.858], [7.117, 3.914, 8.968], [1.521, 8.514, 10.502], [1.555, 5.878, 6.304], [7.676, 6.508, 12.957], [3.652, 4.265, 8.987], [3.831, 10.454, 5.427], [1.917, 5.953, 7.885], [3.85, 1.557, 8.637], [6.113, 4.17, 6.386], [4.78, 1.336, 15.986], [5.914, 7.919, 9.785], [10.171, 5.065, 9.864], [7.627, 9.802, 10.34], [1.891, 1.73, 6.28], [5.171, 9.845, 7.566], [1.496, 0.677, 11.874], [8.015, 0.734, 7.096], [0.844, 2.901, 6.784], [9.851, 7.711, 14.539], [9.223, 9.119, 5.93], [2.683, 10.059, 7.712], [0.941, 3.118, 8.398], [0.797, 9.389, 9.45], [7.414, 8.442, 9.458], [2.395, 0.167, 6.225], [8.882, 5.77, 12.036], [9.041, 7.529, 15.939], [8.362, 2.306, 6.917], [6.82, 9.768, 12.891], [4.749, 7.971, 5.508], [0.517, 7.113, 6.046], [4.431, 6.442, 5.893], [0.026, 0.208, 9.796], [0.293, 8.938, 8.045], [10.237, 2.523, 10.77], [5.069, 9.499, 5.966], [4.127, 10.365, 13.087], [1.907, 2.35, 19.622], [0.89, 9.2, 19.45], [3.64, 9.174, 21.793], [4.758, 7.425, 22.082], [6.122, 0.422, 23.554], [3.52, 5.79, 17.322], [3.639, 5.679, 21.794], [4.755, 0.424, 22.079], [4.996, 7.302, 19.965], [1.7, 4.128, 15.977], [7.421, 9.168, 23.183], [3.64, 2.176, 21.792], [0.498, 6.52, 14.439], [8.89, 5.671, 21.794], [6.167, 2.168, 21.596], [8.565, 0.418, 23.605], [10.116, 7.548, 20.013], [1.53, 9.996, 15.764], [2.172, 9.172, 23.187], [6.115, 9.128, 19.454], [3.316, 3.926, 23.606], [8.912, 1.798, 17.204], [7.346, 3.281, 19.194], [8.565, 3.917, 23.604], [4.755, 3.927, 22.08], [8.57, 7.42, 23.611], [7.418, 2.167, 23.18], [0.003, 2.841, 16.375], [4.757, 8.985, 17.859], [9.94, 3.791, 20.028], [2.17, 2.174, 23.182], [8.182, 5.907, 16.729], [0.874, 3.925, 23.556], [8.892, 9.168, 21.793], [4.725, 7.626, 16.446], [2.134, 7.421, 19.366], [10.009, 7.42, 22.085], [10.005, 3.919, 22.08], [0.921, 9.163, 21.603], [7.42, 5.669, 23.183], [2.183, 0.282, 19.469], [8.907, 1.95, 19.176], [3.322, 7.427, 23.613], [5.716, 2.144, 19.3], [0.294, 6.05, 17.488], [5.836, 0.69, 14.873], [3.575, 2.388, 18.491], [6.168, 9.166, 21.599], [6.128, 7.42, 23.556], [3.443, 5.964, 19.399], [4.943, 4.161, 19.926], [6.124, 3.923, 23.554], [2.17, 5.675, 23.186], [4.867, 0.364, 19.973], [0.917, 2.168, 21.598], [0.628, 2.433, 18.197], [1.63, 6.137, 16.143], [6.168, 5.67, 21.598], [7.505, 8.468, 18.406], [0.918, 5.668, 21.6], [9.019, 4.201, 15.945], [2.73, 7.874, 15.821], [3.316, 0.426, 23.604], [8.889, 2.167, 21.79], [10.065, 0.36, 19.959], [0.878, 7.419, 23.561], [0.874, 0.424, 23.555], [0.746, 9.476, 17.438], [0.026, 5.673, 19.409], [2.017, 4.513, 19.467], [10.006, 0.419, 22.081], [8.072, 9.967, 16.569], [7.318, 0.681, 19.347], [6.227, 6.31, 16.766], [8.663, 7.767, 13.409], [2.996, 9.495, 11.675], [3.419, 3.714, 16.928], [3.745, 0.221, 18.263], [7.188, 3.131, 14.124], [3.887, 2.008, 11.612], [8.492, 5.686, 18.674], [5.584, 1.234, 17.402], [1.685, 6.258, 11.931], [6.882, 5.128, 19.761], [0.635, 1.235, 15.431], [7.299, 5.611, 14.208], [4.556, 2.869, 15.56]]}, "structure_after_r2SCAN": {"cell_angstrom": [10.5, 10.5, 29.0], "elements": "Si O O Si O O Si O O O O O O O O O O O Si Si O Si O O O O Si Si O O Si O O Si Si O Si O Si Si O O O O Si Si O O O O O O O Si Si O O O Si Si Si O O Si O O O Si O O O Si O Hf Hf O Hf O O O Hf O O Hf O O O O O O Hf Hf Hf O O O O Hf O Hf Hf O O Hf Hf O O Hf O Hf Hf O Hf O Hf O Hf O O O O O Hf O O Hf O O O Hf O O O O O O O O O O O Hf O Hf Ba O O O Mg Mg Mg Ba Ba O O Ba Mg O O O", "tags": "1101100101110010011011110110010001000101000001111001001000110110100010101112221221122122211212112222111212211222211211112211221211212112212211121111111111111111", "positions_angstrom": [[5.366, 10.163, 13.615], [3.81, 6.503, 9.989], [6.627, 9.704, 5.531], [-0.052, 1.055, 11.244], [0.082, 9.603, 14.044], [6.718, 4.893, 7.725], [4.509, 2.993, 8.438], [5.856, 2.972, 9.323], [7.6, 8.615, 7.822], [3.266, 1.036, 15.694], [6.243, 6.782, 11.833], [9.085, 0.585, 12.01], [5.556, 5.339, 5.387], [1.045, 4.351, 6.048], [3.925, 10.03, 10.054], [8.348, 3.036, 8.388], [1.243, 9.675, 5.662], [7.499, 4.82, 10.187], [8.753, 5.797, 10.463], [0.204, 8.68, 6.438], [3.9, 7.928, 11.978], [7.483, 0.383, 11.57], [5.458, 8.958, 14.684], [8.484, 7.309, 9.883], [4.457, 6.346, 7.507], [6.753, 1.797, 11.617], [4.964, 7.381, 10.926], [7.862, 9.688, 6.607], [9.864, 2.401, 6.351], [1.827, 4.006, 10.827], [4.021, 10.445, 8.547], [7.293, 3.114, 5.94], [2.915, 6.08, 5.414], [0.553, 3.685, 9.93], [3.371, 5.82, 8.57], [4.822, 3.277, 6.858], [7.117, 3.914, 8.968], [1.372, 8.536, 10.55], [1.555, 5.878, 6.304], [7.574, 6.8, 12.814], [3.652, 4.265, 8.987], [3.831, 10.454, 5.427], [1.917, 5.953, 7.885], [3.85, 1.557, 8.637], [6.113, 4.17, 6.386], [4.664, 1.87, 15.444], [5.858, 8.021, 9.721], [10.131, 5.115, 9.901], [7.618, 9.911, 10.203], [1.891, 1.73, 6.28], [5.171, 9.845, 7.566], [1.421, 0.742, 11.8], [8.015, 0.734, 7.096], [0.844, 2.901, 6.784], [9.769, 8.216, 14.071], [9.223, 9.119, 5.93], [2.683, 10.059, 7.712], [0.941, 3.118, 8.398], [0.634, 9.387, 9.495], [7.378, 8.496, 9.444], [2.395, 0.167, 6.225], [8.703, 5.773, 12.083], [8.905, 8.086, 15.438], [8.362, 2.306, 6.917], [6.634, 9.928, 12.615], [4.749, 7.971, 5.508], [0.517, 7.113, 6.046], [4.431, 6.442, 5.893], [-0.091, 0.243, 9.767], [0.293, 8.938, 8.045], [10.165, 2.584, 10.736], [5.069, 9.499, 5.966], [3.935, 10.514, 12.974], [1.725, 3.022, 19.089], [0.708, 9.882, 18.891], [3.451, 9.877, 21.217], [4.568, 8.129, 21.506], [5.933, 1.126, 22.978], [3.405, 6.337, 16.841], [3.449, 6.382, 21.218], [4.566, 1.127, 21.504], [4.804, 7.96, 19.368], [1.668, 4.728, 15.388], [7.232, 9.871, 22.607], [3.451, 2.88, 21.216], [0.43, 7.052, 14.024], [8.701, 6.374, 21.218], [5.977, 2.872, 21.02], [8.376, 1.121, 23.029], [9.934, 8.266, 19.436], [1.446, 10.548, 15.198], [1.983, 9.876, 22.611], [5.977, 9.896, 18.917], [3.127, 4.629, 23.03], [8.789, 2.432, 16.577], [7.146, 4.005, 18.508], [8.376, 4.62, 23.028], [4.566, 4.63, 21.504], [8.38, 8.123, 23.035], [7.228, 2.871, 22.604], [-0.034, 3.421, 15.797], [4.584, 9.724, 17.396], [9.768, 4.436, 19.448], [1.98, 2.878, 22.606], [8.061, 6.441, 16.21], [0.684, 4.628, 22.98], [8.702, 9.871, 21.217], [4.622, 8.129, 16.265], [1.936, 8.04, 18.761], [9.82, 8.123, 21.509], [9.816, 4.623, 21.505], [0.731, 9.866, 21.027], [7.231, 6.372, 22.607], [2.005, 0.947, 18.941], [8.728, 2.67, 18.565], [3.132, 8.13, 23.037], [5.537, 2.871, 18.753], [0.148, 6.614, 16.943], [5.741, 1.074, 14.455], [3.403, 3.056, 17.928], [5.979, 9.869, 21.023], [5.939, 8.123, 22.98], [3.237, 6.566, 18.942], [4.725, 4.86, 19.356], [5.934, 4.626, 22.978], [1.98, 6.378, 22.61], [4.686, 1.089, 19.417], [0.727, 2.871, 21.022], [0.483, 3.07, 17.628], [1.579, 6.735, 15.727], [5.978, 6.373, 21.022], [7.313, 9.141, 17.862], [0.728, 6.372, 21.024], [9.011, 4.779, 15.413], [2.653, 8.488, 15.443], [3.126, 1.129, 23.028], [8.7, 2.87, 21.214], [9.877, 1.057, 19.363], [0.689, 8.122, 22.985], [0.685, 1.128, 22.979], [0.584, 10.143, 16.861], [-0.176, 6.358, 18.874], [1.827, 5.133, 18.974], [9.816, 1.122, 21.505], [8.086, 10.536, 16.069], [7.144, 1.385, 18.79], [6.1, 6.759, 16.71], [8.604, 8.084, 12.91], [2.86, 9.589, 11.617], [3.381, 4.283, 16.31], [3.556, 0.917, 17.759], [7.236, 3.523, 13.827], [3.742, 2.21, 11.679], [8.39, 6.348, 18.168], [5.446, 1.977, 16.849], [1.727, 6.29, 11.892], [6.555, 5.955, 18.963], [0.569, 1.811, 14.817], [7.137, 6.163, 14.2], [4.431, 3.347, 14.818]]}, "run_times": ["melt and quench of 2 cells with the learned potential PET-MAD, 64 runs (160 atoms): 2,010 to 4,848 s each on 4 vCPUs (AMD EPYC, Intel Xeon).", "r²SCAN relaxation, 128 runs (160 atoms): 110 to 1,041 s each on 16 vCPUs (AMD EPYC, Intel Xeon).", "HSE06 single point, 4 runs (160 atoms): 398 to 559 s each on 16 vCPUs (AMD EPYC)."]}